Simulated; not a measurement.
{"formula": "C14H16O4Se", "space_group": "C2/c", "property": "refractive index and optical absorption", "method": {"name": "r²SCAN+rVV10 by independent particles, moved to HSE06's gap, without excitons, local fields, phonons or spin–orbit coupling", "program": "dft", "known_error": "In our tests on three crystals of molecules or rare-gas atoms the refractive index was 6 to 9% too high, partly because their relaxed cells are denser than the measured ones."}, "notes": ["Local fields, which are strong in a molecule or a molecular ion, would lower the index most along its bonds, and can halve the birefringence, though they hardly changed a carbonate's.", "The onsets rest on HSE06's gap, which is too narrow in such crystals, and leave out excitons, which lower a real edge and so take back much of that error, or reverse it. In our two tests, that gap lay 0.3 and 0.4 eV above the measured edge of absorption.", "Coordinates of k are in the reciprocal axes of the conventional cell.", "The remaining notes are on the crystal's structure and ground state.", "In a crystal of molecules, the gap in r²SCAN+rVV10 was typically 35 to 45% narrower than by G₀W₀ in our tests."], "structure": {"cell": {"a": 14.76, "b": 8.5, "c": 10.358, "beta": 112.37}, "sites": [["C", "8f", 0.047, 0.1788, 0.0241], ["C", "8f", 0.0469, 0.255, 0.5612], ["C", "8f", 0.0807, 0.2325, 0.6992], ["C", "8f", 0.1005, 0.3516, 0.4925], ["C", "8f", 0.1676, 0.3101, 0.8041], ["C", "8f", 0.1996, 0.4467, 0.7348], ["C", "8f", 0.2032, 0.3923, 0.5963], ["H", "8f", 0.0576, 0.4581, 0.4489], ["H", "8f", 0.1016, 0.2861, 0.4019], ["H", "8f", 0.1501, 0.3509, 0.892], ["H", "8f", 0.1478, 0.4556, 0.2169], ["H", "8f", 0.2276, 0.2255, 0.8479], ["H", "8f", 0.2372, 0.4806, 0.5525], ["H", "8f", 0.2286, 0.013, 0.1942], ["H", "8f", 0.2498, 0.2878, 0.616], ["O", "8f", 0.0865, 0.0957, 0.9509], ["O", "8f", 0.0853, 0.1917, 0.1509], ["Se", "4e", 0, 0.917, 0.25]], "relaxed_in": "r²SCAN+rVV10", "starting_structure": "a measured one from the Crystallography Open Database"}, "values": {"refractive_index_at_long_wavelengths": 1.79, "electronic_permittivity": 3.21, "refractive_index_at_589_nm": 1.83, "refractive_index_at_589_nm_by_polarisation": {"along b": 1.68, "at 3° from a": 1.73, "nearly perpendicular to the ab plane": 2.05}, "birefringence_at_long_wavelengths": 0.329, "birefringence_at_589_nm": 0.376, "abbe_number": 29, "onset_of_direct_absorption_at_1_per_μm_eV": 4.82, "onset_above_band_gap_eV": 0.06, "onset_of_direct_absorption_at_10_per_μm_eV": 4.87, "direct_absorption_at_589_nm_per_μm": 0, "efficiency_of_an_ideal_solar_cell_0.5_μm_thick_by_direct_absorption_percent": 0.0}, "ground_state": {"method": "r²SCAN+rVV10", "program": "dft", "energy_above_hull_meV_per_atom": 190, "magnetic_order": "none"}, "notes_on_the_results": {"notes": ["Every transition is moved up by 1.01 eV, which makes the least direct gap 4.81 eV, as in HSE06. The band gap in HSE06 is 4.76 eV, and without phonons nothing is absorbed between the two.", "The transition across r²SCAN+rVV10's least direct gap, at a point near k = (0.75, 0, 0.12), is weak: its Kane energy 2|p|²/m is 0.01 eV, as a mean over polarisations. The first transition at that point whose mean Kane energy is 1 eV or more lies 0.10 eV higher. But absorption is strong just above that gap, so the transition across the least direct gap doesn't describe the edge.", "The polarisations' onsets lie close together: their spread, from where one reaches 1 per μm to where all do, is 0.06 eV.", "Up to 12 eV, the mean ε₂, smoothed by 0.1 eV, has peaks of 2.7 at 5.4 eV, 4.2 at 6.4 eV, 1.6 at 7.7 eV and 2.3 at 9.4 eV."]}, "run_times": {"this_property": ["HSE06 single point with band energies (70 atoms, 12 k-points, bands at 6 k-points): 83 s on 16 vCPUs (Intel Xeon).", "r²SCAN+rVV10 single point with independent-particle optics (70 atoms, 30 k-points, 267 bands, k·p interpolation between the k-points): 40 s on 16 vCPUs (Intel Xeon).", "r²SCAN+rVV10 single point with independent-particle optics (70 atoms, 30 k-points, 1 k-point for the optics, 101 empty bands): 41 s on 16 vCPUs (Intel Xeon).", "Together these used 44 vCPU-minutes."]}}